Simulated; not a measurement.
{"formula": "Cu2ZnGeSe2S2", "space_group": "Fmm2", "property": "Raman spectrum", "method": {"name": "harmonic modes at Γ, from force constants, Born charges and Raman tensors by perturbation theory in r²SCAN, with Placzek's formula for a powder's areas at 532 nm and 300 K, off resonance", "program": "The DFT code, with our own scripts for the modes, their symmetries and their areas", "known_error": "In our tests on 40 insulators, half of 110 measured Raman lines were met within 1.4%, and nine in ten within 7%."}, "notes": ["Strongest means of largest area. Widths aren't calculated, and a narrow line may stand taller.", "Only a few kinds of bond are examined in naming a mode's motion, so it may also stretch others.", "Copper's filled 3d levels lie too high in r²SCAN, which often makes the gap far too narrow, so the electrons' response may be several times too large.", "Stability away from Γ wasn't calculated.", "The remaining notes are on the crystal's structure and ground state.", "r²SCAN puts Cu's and Ag's filled d levels too high, so such a compound's gap is typically 0.6 to 1.1 eV too narrow, and can close."], "caution": "Some of these results are doubtful; see the notes after them.", "values": {"lines_allowed_by_symmetry": 21, "strongest_line_cm-1": null, "strongest_line_percent_of_area": null, "strongest_line_efficiency_1e-9_per_cm_per_sr": null, "total_efficiency_1e-9_per_cm_per_sr": null, "lines": [{"frequency_cm-1": 70, "symmetry": "B1", "area_percent_of_strongest": null, "kinetic_energy_and_motion": "Zn 34%, Cu 29%"}, {"frequency_cm-1": 72, "symmetry": "B2", "area_percent_of_strongest": null, "kinetic_energy_and_motion": "Cu 48%, Zn 23%, Se 19%"}, {"frequency_cm-1": 80, "symmetry": "A2", "area_percent_of_strongest": null, "kinetic_energy_and_motion": "Cu 80%, Se 16%"}, {"frequency_cm-1": 98, "symmetry": "B2", "area_percent_of_strongest": null, "kinetic_energy_and_motion": "Cu 56%, Se 27%"}, {"frequency_cm-1": 100, "symmetry": "A1", "area_percent_of_strongest": null, "kinetic_energy_and_motion": "Zn 49%, Ge 24%, Se 22%"}, {"frequency_cm-1": 112, "symmetry": "B1", "area_percent_of_strongest": null, "kinetic_energy_and_motion": "Cu 64%, Ge 15%"}, {"frequency_cm-1": 158, "symmetry": "B2", "area_percent_of_strongest": null, "kinetic_energy_and_motion": "Cu 43%, Zn 27%, Se 22%"}, {"frequency_cm-1": 159, "symmetry": "A1", "area_percent_of_strongest": null, "kinetic_energy_and_motion": "Cu 72%, Se 17%"}, {"frequency_cm-1": 171, "symmetry": "B1", "area_percent_of_strongest": null, "kinetic_energy_and_motion": "Cu 42%, Zn 30%, Ge 15%"}, {"frequency_cm-1": 183, "symmetry": "B1", "area_percent_of_strongest": null, "kinetic_energy_and_motion": "Se 46%, Cu 34%"}, {"frequency_cm-1": 196, "symmetry": "A2", "area_percent_of_strongest": null, "kinetic_energy_and_motion": "Se 83%"}, {"frequency_cm-1": 202, "symmetry": "B2", "area_percent_of_strongest": null, "kinetic_energy_and_motion": "Se 58%, Zn 36%"}, {"frequency_cm-1": 209, "symmetry": "A1", "area_percent_of_strongest": null, "kinetic_energy_and_motion": "Se 76%, Zn 20%"}, {"frequency_cm-1": 241, "symmetry": "A1", "area_percent_of_strongest": null, "kinetic_energy_and_motion": "Se 51%, Ge 27%, S 18%"}, {"frequency_cm-1": 262, "symmetry": "B2", "area_percent_of_strongest": null, "kinetic_energy_and_motion": "Ge 58%, Se 33%"}, {"frequency_cm-1": 272, "symmetry": "B1", "area_percent_of_strongest": null, "kinetic_energy_and_motion": "S 80%"}, {"frequency_cm-1": 274, "symmetry": "B2", "area_percent_of_strongest": null, "kinetic_energy_and_motion": "S 70%, Cu 19%; stretches Cu–S"}, {"frequency_cm-1": 294, "symmetry": "A1", "area_percent_of_strongest": null, "kinetic_energy_and_motion": "S 85%"}, {"frequency_cm-1": 313, "symmetry": "A2", "area_percent_of_strongest": null, "kinetic_energy_and_motion": "S 93%; stretches Cu–S"}, {"frequency_cm-1": 332, "symmetry": "B1", "area_percent_of_strongest": null, "kinetic_energy_and_motion": "S 74%, Ge 25%; stretches Ge–S"}, {"frequency_cm-1": 337, "symmetry": "A1", "area_percent_of_strongest": null, "kinetic_energy_and_motion": "S 74%, Ge 24%; stretches Ge–S"}], "optical_modes_by_where_symmetry_allows_them": {"Raman": "3A2", "Raman and infrared": "6A1 + 6B1 + 6B2"}, "mean_electronic_permittivity": 9.71}, "structure": {"cell": {"a": 7.619, "b": 7.723, "c": 10.919}, "sites": [["Cu", "8b", 0.25, 0.25, 0], ["Zn", "4a", 0, 0, 0.2289], ["Ge", "4a", 0, 0, 0.7338], ["Se", "8c", 0, 0.2466, 0.8647], ["S", "8d", 0.2404, 0, 0.6087]], "relaxed_in": "r²SCAN", "starting_structure": "a calculated one from the Materials Project"}, "ground_state": {"method": "r²SCAN", "program": "dft", "energy_above_hull_meV_per_atom": 16, "magnetic_order": "none"}, "notes_on_the_results": {"notes": ["In r²SCAN the least direct gap is only 0.40 eV, under our limit of 0.7 eV, below which a response of third order depends strongly on the gap, and may not be converged. So the lines' areas are unsettled, and nothing that rests on them counts as a value.", "By the unsettled areas, the line of largest area, at 241 cm⁻¹ and of symmetry A1, has an efficiency of 42717 × 10⁻⁹ per cm and steradian, and 43% of the area of all the transverse lines. Together, they have 99546 × 10⁻⁹ per cm and steradian.", "In the vibration at 241 cm⁻¹, with the largest move of an atom taken as 0.1 Å, the first-order changes of length include +0.05 Å for Cu–S (2.27 Å long), −0.02 Å for Ge–S (2.29 Å long), −0.15 Å for Ge–Se (2.38 Å long), +0.04 Å for Cu–Se (2.41 Å long) and −0.04 Å for Zn–Se (2.46 Å long).", "With a least direct gap of only 0.40 eV in r²SCAN, the Raman strengths are rough, and in our test a gap of 1.2 eV gave ZnO the wrong strongest line. They grow fast as a gap narrows, so any error in the gap shows in them, and a laser of 2.33 eV that is near the real gap, or above it, gives other strengths, by resonance.", "Polar modes are given at their transverse frequencies, with only the Raman area that is scattered within about 15 cm⁻¹ of those. Their longitudinal and oblique waves scatter at other frequencies, up to 351 cm⁻¹, and are left out of the lines, the total and the shares.", "The remaining notes are on the crystal's structure and ground state.", "Another structure of this formula, one from the Materials Project in space group Pmn2_1, lies 9 meV per atom below the crystal."]}, "run_times": {"this_property": ["r²SCAN DFPT Γ-point phonons, permittivity and Born charges with their ground state (8 atoms, 245 k-points, further k-points of its own for the field's response): 1.8 min on 16 vCPUs (AMD EPYC).", "r²SCAN DFPT Raman tensors and χ⁽²⁾ with their ground state (8 atoms, 5×5×5 k-mesh, 8×8×8 k-mesh for the density and further k-points of its own for the field's response): 7.5 min on 16 vCPUs (AMD EPYC).", "Together these used 2.5 vCPU-hours."]}}